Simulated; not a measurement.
{"formula": "C12H18CdN10O10P2", "space_group": "P-1", "property": "electric field gradients and quadrupole couplings", "method": {"name": "r²SCAN+rVV10", "program": "dft", "known_error": "In our tests on 74 crystals, 83 quadrupole couplings of various elements lay typically 10% from the measured ones, and within 25% four times in five, though small ones can be far off."}, "notes": ["The gradients are for atoms at rest. Vzz is the tensor's principal value of largest size. A coupling is the size of eQVzz/h, for the isotope's tabulated quadrupole moment Q (Stone, IAEA, INDC(NDS)-0833, 2021). A site's number counts its element's sites in the structure's order.", "Our tests had no ²H, and no ¹⁴N in a molecule. Where water or a CH₃, NH₃ or NH₄ group turns, a measured coupling is an average, and can be far smaller.", "The remaining notes are on the crystal's structure and ground state.", "In a crystal of molecules, the gap in r²SCAN+rVV10 was typically 35 to 45% narrower than by G₀W₀ in our tests."], "caution": "Some of these results are doubtful; see the notes after them.", "values": {"sites": {"Cd": {"Vzz_1e21_V_per_m2": -4.39, "asymmetry": 0.41}, "C1": {"Vzz_1e21_V_per_m2": 3.08, "asymmetry": 0.25}, "C2": {"Vzz_1e21_V_per_m2": -1.3, "asymmetry": 0.57}, "C3": {"Vzz_1e21_V_per_m2": -3.61, "asymmetry": 0.77}, "C4": {"Vzz_1e21_V_per_m2": 3.62, "asymmetry": 0.32}, "C5": {"Vzz_1e21_V_per_m2": 2.86, "asymmetry": 0.22}, "C6": {"Vzz_1e21_V_per_m2": -3.65, "asymmetry": 0.82}, "P": {"Vzz_1e21_V_per_m2": -4.45, "asymmetry": 0.45}, "O1": {"Vzz_1e21_V_per_m2": -12.4, "asymmetry": 0.81, "isotope": "17O", "quadrupole_coupling_size_MHz": 7.7, "highest_NQR_line_MHz": 2.1}, "O2": {"Vzz_1e21_V_per_m2": 8.34, "asymmetry": 0.32, "isotope": "17O", "quadrupole_coupling_size_MHz": 5.16, "highest_NQR_line_MHz": 1.52}, "O3": {"Vzz_1e21_V_per_m2": 8.17, "asymmetry": 0.43, "isotope": "17O", "quadrupole_coupling_size_MHz": 5.06, "highest_NQR_line_MHz": 1.47}, "O4": {"Vzz_1e21_V_per_m2": 11.2, "asymmetry": 0.83, "isotope": "17O", "quadrupole_coupling_size_MHz": 6.94, "highest_NQR_line_MHz": 1.89}, "O5": {"Vzz_1e21_V_per_m2": 11.0, "asymmetry": 0.86, "isotope": "17O", "quadrupole_coupling_size_MHz": 6.8, "highest_NQR_line_MHz": 1.84}, "N1": {"Vzz_1e21_V_per_m2": -7.29, "asymmetry": 0.71, "Vzz_axis": "at 55° to its shortest bond (to N)", "isotope": "14N", "quadrupole_coupling_size_MHz": 3.6, "highest_NQR_line_MHz": 3.34}, "N2": {"Vzz_1e21_V_per_m2": -9.17, "asymmetry": 0.24, "Vzz_axis": "at 64° to its shortest bond (to N)", "isotope": "14N", "quadrupole_coupling_size_MHz": 4.53, "highest_NQR_line_MHz": 3.68}, "N3": {"Vzz_1e21_V_per_m2": -9.02, "asymmetry": 0.47, "Vzz_axis": "at 53° to its shortest bond (to N)", "isotope": "14N", "quadrupole_coupling_size_MHz": 4.46, "highest_NQR_line_MHz": 3.87}, "N4": {"Vzz_1e21_V_per_m2": -7.29, "asymmetry": 0.48, "Vzz_axis": "at 64° to its shortest bond (to N)", "isotope": "14N", "quadrupole_coupling_size_MHz": 3.6, "highest_NQR_line_MHz": 3.13}, "N5": {"Vzz_1e21_V_per_m2": 2.04, "asymmetry": 0.23, "Vzz_axis": "at 89° to the line to its nearest atom, an H", "isotope": "14N", "quadrupole_coupling_size_MHz": 1.01, "highest_NQR_line_MHz": 0.813}, "H1": {"Vzz_1e21_V_per_m2": 3.09, "asymmetry": 0.14, "isotope": "2H", "quadrupole_coupling_size_MHz": 0.213, "highest_NQR_line_MHz": 0.167}, "H2": {"Vzz_1e21_V_per_m2": 2.88, "asymmetry": 0.05, "isotope": "2H", "quadrupole_coupling_size_MHz": 0.199, "highest_NQR_line_MHz": 0.152}, "H3": {"Vzz_1e21_V_per_m2": 3.7, "asymmetry": 0.11, "isotope": "2H", "quadrupole_coupling_size_MHz": 0.256, "highest_NQR_line_MHz": 0.199}, "H4": {"Vzz_1e21_V_per_m2": 2.62, "asymmetry": 0.06, "isotope": "2H", "quadrupole_coupling_size_MHz": 0.181, "highest_NQR_line_MHz": 0.139}, "H5": {"Vzz_1e21_V_per_m2": 2.47, "asymmetry": 0.17, "isotope": "2H", "quadrupole_coupling_size_MHz": 0.171, "highest_NQR_line_MHz": 0.135}, "H6": {"Vzz_1e21_V_per_m2": 2.19, "asymmetry": 0.16, "isotope": "2H", "quadrupole_coupling_size_MHz": 0.151, "highest_NQR_line_MHz": 0.119}, "H7": {"Vzz_1e21_V_per_m2": 2.82, "asymmetry": 0.06, "isotope": "2H", "quadrupole_coupling_size_MHz": 0.195, "highest_NQR_line_MHz": 0.149}, "H8": {"Vzz_1e21_V_per_m2": 2.14, "asymmetry": 0.16, "isotope": "2H", "quadrupole_coupling_size_MHz": 0.148, "highest_NQR_line_MHz": 0.117}, "H9": {"Vzz_1e21_V_per_m2": 2.69, "asymmetry": 0.07, "isotope": "2H", "quadrupole_coupling_size_MHz": 0.186, "highest_NQR_line_MHz": 0.143}}}, "structure": {"cell": {"a": 6.809, "b": 9.15, "c": 9.431, "alpha": 100.31, "beta": 106.43, "gamma": 107.89}, "sites": [["Cd", "1a", 0, 0, 0], ["C", "2i", 0.2165, 0.6687, 0.3921], ["C", "2i", 0.2176, 0.4042, 0.4099], ["C", "2i", 0.2457, 0.8231, 0.461], ["C", "2i", 0.2494, 0.5675, 0.4836], ["C", "2i", 0.3108, 0.6261, 0.6437], ["C", "2i", 0.3398, 0.7825, 0.7075], ["P", "2i", 0.379, 0.249, 0.8884], ["O", "2i", 0.1387, 0.8283, 0.1087], ["O", "2i", 0.2489, 0.3564, 0.8907], ["O", "2i", 0.3031, 0.0991, 0.935], ["O", "2i", 0.3771, 0.1931, 0.7185], ["O", "2i", 0.369, 0.6531, 0.0076], ["N", "2i", 0.146, 0.194, 0.2387], ["N", "2i", 0.1588, 0.3438, 0.2573], ["N", "2i", 0.1941, 0.162, 0.3725], ["N", "2i", 0.24, 0.2932, 0.4824], ["N", "2i", 0.3063, 0.8753, 0.6153], ["H", "2i", 0.0006, 0.7482, 0.1057], ["H", "2i", 0.1703, 0.6266, 0.2684], ["H", "2i", 0.201, 0.767, 0.0518], ["H", "2i", 0.2228, 0.9085, 0.3981], ["H", "2i", 0.3292, 0.9932, 0.6634], ["H", "2i", 0.3254, 0.2505, 0.6413], ["H", "2i", 0.3354, 0.5512, 0.7184], ["H", "2i", 0.323, 0.5318, 0.967], ["H", "2i", 0.3912, 0.8377, 0.8303]], "relaxed_in": "r²SCAN+rVV10", "starting_structure": "a measured one from the Crystallography Open Database"}, "ground_state": {"method": "r²SCAN+rVV10", "program": "dft", "energy_above_hull_meV_per_atom": 193, "magnetic_order": "none"}, "notes_on_the_results": {"notes": ["By Löwdin's projections, N2's p orbital along the axis of Vzz holds 1.56 electrons, and the two across it 1.10 each on average; N3's p orbital along the axis of Vzz holds 1.49 electrons, and the two across it 1.06 each on average; N4's p orbital along the axis of Vzz holds 1.49 electrons, and the two across it 1.15 each on average. These counts move charge from anions to cations, so they compare only between sites with like neighbours, and to about 0.03 electron. In our tests such counts followed large changes of a gradient, but not always those of about 10%.", "Where the asymmetry is near 1, Vzz's sign and axis say little."]}, "run_times": {"this_property": ["r²SCAN+rVV10 single point with electric field gradients (53 atoms, 96 k-points): 34 s on 16 vCPUs (Intel Xeon).", "r²SCAN+rVV10 single point (53 atoms, 96 k-points): 41 s on 16 vCPUs (Intel Xeon).", "Together these used 20 vCPU-minutes."]}}